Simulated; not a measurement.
{"formula": "SrSnO3", "space_group": "Cmcm", "property": "Bader charges", "method": {"name": "r²SCAN, with Bader's analysis of the density", "program": "our DFT code", "known_error": "In our tests on over 100 crystals, our DFT code's and VASP's mean charges of an element differed by 0.01 e in the median, and by about 0.3 e at most, in perchlorates, where our DFT code's match a calculation with all the electrons."}, "notes": ["A Bader charge is not an oxidation state: in a salt it's usually smaller, and in an alloy it also counts how the atoms share the space.", "Our own script averages the atoms' charges, and gives any maximum of the density on a bond between two like atoms of a non-metal or metalloid to those atoms.", "The values leave out spin–orbit coupling.", "The remaining notes are on the crystal's structure and ground state.", "The gap in r²SCAN is typically 20 to 30% too narrow, by our tests."], "structure": {"cell": {"a": 3.187, "b": 10.78, "c": 7.706}, "sites": [["Sr", "4c", 0, 0.2562, 0.25], ["Sn", "4a", 0, 0, 0], ["O", "4c", 0, 0.9337, 0.25], ["O", "8f", 0, 0.3748, 0.5489]], "relaxed_in": "r²SCAN", "starting_structure": "a calculated one from the Alexandria database"}, "values": {"mean_charges_e": {"Sr": 1.6, "Sn": 2.5, "O": -1.37}, "mean_basin_volumes_Å3": {"Sr": 15.2, "Sn": 10.2, "O": 13.6}}, "ground_state": {"method": "r²SCAN", "program": "our DFT code", "energy_above_hull_meV_per_atom": 68, "magnetic_order": "none"}, "notes_on_the_results": {"notes": ["The remaining notes are on the crystal's structure and ground state.", "The crystal lies 68 meV per atom above another structure of this formula, a measured one (COD 9014162) in space group Pnma."]}, "run_times": {"this_property": ["Our DFT code, r²SCAN single point with Bader charges (10 atoms, 288 k-points): 18 s on 4 vCPUs (AMD EPYC)."]}}